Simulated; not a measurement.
{"formula": "EuNiIn2", "space_group": "Cmcm", "property": "Mössbauer parameters", "of": {"nucleus": "151Eu"}, "method": {"name": "r²SCAN", "program": "dft", "known_error": "In our tests its isomer shifts missed 26 measured ones by 1.3 mm/s on average, of a range of 14."}, "notes": ["The parameters are for atoms at rest. Velocities are for the γ ray of 21.54 keV. The coupling is eQVzz, for the ground level's tabulated quadrupole moment Q of +903 mb (Stone, IAEA, INDC(NDS)-0833, 2021).", "The isomer shift is against EuF₃, from the density at the nucleus by a straight line that is fitted to the measured shifts of 26 sites. It spreads the shifts of Eu(II) about half as widely again as they are measured. For Eu(III) it has held only in oxides and a fluoride. Beside Cl and Br, r²SCAN left that ion partly divalent, and its shift 4 mm/s too low. We haven't compared this nucleus's calculated couplings with measured ones.", "Spin–orbit coupling is left out, which can move the gradients at and beside Eu and In. In our tests it moved some heavy elements' by next to nothing, and Bi's in Bi₂Se₃ by over half.", "The gradients are those of the magnetic state, whose order, uneven filling of the orbitals or slight distortion can give a site a gradient or an asymmetry that the structure's symmetry forbids.", "In a metal, Eu that is really trivalent or of intermediate valence can come out too nearly divalent, with a shift that is several mm/s too low.", "The remaining notes are on the crystal's structure and ground state.", "r²SCAN puts Eu's filled 4f levels too high, which narrows the gap of a compound of divalent Eu or closes it, and its volume can be 5% too small.", "r²SCAN can choose the wrong magnetic order in a metal."], "caution": "The crystal's structure or ground state is in some doubt; see the notes after the results.", "values": {"sites": {"Eu": {"isomer_shift_mm_per_s": -8.1, "quadrupole_coupling_mm_per_s": 10.61, "Vzz_1e21_V_per_m2": 8.44, "asymmetry": 0.58, "Vzz_axis": "along c"}}}, "structure": {"cell": {"a": 4.37, "b": 10.64, "c": 7.615}, "sites": [["Eu", "4c", 0, 0.0573, 0.25], ["Ni", "4c", 0, 0.7808, 0.25], ["In", "8f", 0, 0.3457, 0.0529]], "relaxed_in": "r²SCAN", "starting_structure": "a measured one from the Crystallography Open Database"}, "ground_state": {"method": "r²SCAN", "program": "dft", "energy_above_hull_meV_per_atom": 30, "magnetic_order": "ferromagnetic"}, "notes_on_the_results": {"notes": ["No hyperfine field is given, since in our tests at Eu and Gd its contact part was 3 to 8 times the whole measured field.", "The remaining notes are on the crystal's structure and ground state.", "Learned potentials relaxed some other structures of this formula and put them higher, and DFT didn't calculate them, so one may still be lower."]}, "run_times": {"this_property": ["r²SCAN single point with electric field gradients, 2 runs (8 atoms, spin-polarised): 67 s (1,080 k-points) and 1.7 min (2,240 k-points) on 16 vCPUs (AMD EPYC)."]}}